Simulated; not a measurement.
{"formula": "LiSr2(CN2)Br3", "space_group": "Fd-3m", "property": "point defect", "of": {"defect": "O on Br's site"}, "method": {"name": "r²SCAN supercell at one k-point, searched from several starting structures in PBEsol, corrected for its size, and set against HSE06's band edges", "program": "VASP 6.6.1, with our DFT code for the band edges and the permittivity, and pydefect 0.10.1 for the correction", "known_error": "Twenty-four acceptors' levels were 0.26 eV from measured ones on average, and mostly too deep; formation energies were 0.5 eV off for Schottky and Frenkel pairs, nearly all in halides, and a like calculation of neutral oxygen vacancies was 0.8 eV off."}, "notes": ["The remaining notes are on the crystal's structure and ground state.", "The gap in r²SCAN is typically 20 to 30% too narrow, by our tests."], "caution": "Some of these results are doubtful; see the notes after them.", "values": {"stable_charges": null, "transition_levels": null, "formation_energy_with_fermi_level_at_valence_band_top_eV": null, "formation_energy_with_fermi_level_in_mid_gap_eV": null}, "structure": {"origin_choice": 2, "cell": {"a": 14.632}, "sites": [["Li", "16c", 0, 0, 0], ["Sr", "32e", 0.2783, 0.2783, 0.2783], ["C", "16d", 0.5, 0.5, 0.5], ["N", "32e", 0.4517, 0.4517, 0.4517], ["Br", "48f", 0.3211, 0.125, 0.125]], "relaxed_in": "r²SCAN", "starting_structure": "a calculated one from the Materials Project"}, "ground_state": {"method": "r²SCAN", "program": "our DFT code", "energy_above_hull_meV_per_atom": 0, "magnetic_order": "none"}, "notes_on_the_results": {"notes": ["Charges from +3 to −1 were calculated, in a supercell of 72 atoms whose images lie 10.3 Å apart. There, at one mean-value k-point, away from Γ, VASP relaxed 17 defect structures with PBEsol, and then, with r²SCAN, the best at each charge that the defect held. A relaxation stops, often at its first step in the second functional, once it is predicted to gain under 4 meV more in the first or 8 meV in the second, and that gain is counted. One that runs out of steps may have up to 50 meV left. The size correction (after Kumagai and Oba) uses a static permittivity of 12.5.", "The band edges are HSE06's, by our DFT code, 5.2 eV apart. Aligned by the mean electrostatic potential, HSE06's valence-band top lies 0.56 eV below r²SCAN's, and its conduction-band bottom 0.04 eV below r²SCAN's, whose gap is 4.70 eV with the supercell's settings. Unless it is said below, a deep level stays put while those edges move, so its depth changes by that edge's shift.", "The defect's levels aren't settled, since at a charge of +3 and 0 a run didn't finish or didn't settle.", "The study goes on without counting those runs of the defect, so none of the numbers below is settled. As the Fermi level rises through the gap, the defect's charge goes from +2 to +1, then −1. (+2/+1) lies 0.43 eV above the valence-band top and 4.79 eV below the conduction-band bottom. (+1/−1) lies 1.35 eV above the valence-band top and 3.88 eV below the conduction-band bottom. It takes more than one electron at once (negative U), and there the charge 0 lies 0.32 eV higher. A missing state could only deepen the acceptor level.", "At a charge of −1, it has 2 Li at 1.83 Å and 2 Sr at 2.48 to 2.53 Å, where Br had 2 Li at 2.79 Å and 4 Sr at 3.23 to 3.63 Å (of which 2 Sr are now 3.92 to 3.97 Å away), and lies 0.7 Å off the site, and 2 Li atoms have moved 1.0 to 1.4 Å towards the defect's site. At a charge of +1, it has 1 N at 1.49 Å and 2 Sr at 2.47 Å, where Br had 2 Li at 2.79 Å and 4 Sr at 3.23 to 3.63 Å (of which 2 Li are now 4.18 Å away and 2 Sr are now 3.46 to 4.67 Å away), and lies 1.9 Å off the site. At a charge of +2, with one unpaired electron and 72% of the atoms' spin on one O and one N, it has 1 N at 1.37 Å and 2 Sr at 2.58 to 2.74 Å, where Br had 2 Li at 2.79 Å and 4 Sr at 3.23 to 3.63 Å (of which 2 Li are now 4.13 to 4.29 Å away and 2 Sr are now 3.66 to 4.75 Å away), and lies 2.0 Å off the site.", "Formation energy, not settled: 2.12 eV with the Fermi level in mid-gap (1.61 eV at the valence-band top and −0.49 eV at the conduction-band bottom), under the conditions of growth that favour the defect most, with chemical potentials, counted from the elements at 0 K, of −4.16 eV for O and −2.73 eV for Br, in equilibrium with elemental C, N₂ gas at 1000 K and 1 bar, solid Sr₂(CN₂)Br₂ from OQMD, solid Li₂O from the Materials Project and solid Sr₄OBr₆ from the Materials Project. Where the energy is below zero, the defect would form until it had moved the Fermi level.", "At a charge of 0 the defect can capture an electron from the conduction-band bottom, which frees 4.19 eV. Its luminescence isn't settled, since its levels aren't, so these numbers are only for information. The atoms then rearrange, by 17.0 amu^½ Å in mass-weighted distance, and give 2.33 eV to phonons, so the emission peaks at 1.87 eV. Of that relaxation, 0.38 eV is the correction for the cell's size, mostly for the ions' polarisation beyond it. The motion and its forces are only those within the cell. An atom moves by 1.5 Å or more, so that distance is too long if a like site lies nearer. By the forces that set off that motion, the phonons' mean energy is 31 meV, and so the Huang–Rhys factor is 76. That makes the band 0.63 eV wide at half its height in the cold, and 0.86 eV at 300 K. The two states' parabolas cross 0.37 eV up, which is the classical barrier to capture without light. Any error in HSE06's gap passes into these energies. This capture is at the level (0/−1), 1.03 eV above the valence-band top and 4.19 eV below the conduction-band bottom. That isn't among the levels above, since the state at a charge of 0 misses being stable by 0.32 eV where it comes nearest. In that state, with one unpaired electron and 87% of the atoms' spin on one O, it has 3 N at 2.57 to 3.23 Å, 3 Sr at 2.59 to 2.63 Å, 1 C at 2.65 Å and 2 Br at 3.51 Å, where Br had 2 Li at 2.79 Å and 4 Sr at 3.23 to 3.63 Å (of which 2 Li are now 3.70 to 3.73 Å away and 1 Sr is now 4.37 Å away), and lies 1.4 Å off the site.", "At a charge of +3 and 0 at least one starting structure didn't settle, or rearranged the whole cell, and is left out.", "At a charge of +2 it has moved so far that it is really an interstitial beside a vacancy. Only the nearest neighbours are listed, so longer bonds may be left out."]}, "run_times": {"this_property": ["Our DFT code, r²SCAN single point (36 atoms, 16 k-points): 15 s on 4 vCPUs (Intel Xeon).", "Our DFT code, HSE06 single point (36 atoms, 2×2×2 k-mesh): 86 s on 16 vCPUs (Intel Xeon).", "Our DFT code, r²SCAN single point with band energies (36 atoms, 3×3×3 k-mesh, bands at 4 k-points): 48 s on 4 vCPUs (Intel Xeon).", "Our DFT code, r²SCAN DFPT Γ-point phonons, permittivity and Born charges with their ground state (36 atoms, 16 k-points, further k-points of its own for the field's response): 2.1 min on 16 vCPUs (Intel Xeon).", "pydefect, finite-size charge corrections, 17 runs: 2 to 3 s each on 4 vCPUs (AMD EPYC), summing to 41 s.", "Its runs, timed or not, include those on the perfect crystal, and any on an element, but not those behind its hull of competing phases."]}}